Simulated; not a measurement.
{"formula": "Fe4Co3", "space_group": "R3m", "property": "Bader charges", "method": {"name": "r²SCAN, with Bader's analysis of the density", "program": "our DFT code", "known_error": "In our tests on over 100 crystals, our DFT code's and VASP's mean charges of an element differed by 0.01 e in the median, and by about 0.3 e at most, in perchlorates, where our DFT code's match a calculation with all the electrons."}, "notes": ["Sites are numbered by element in the order of the structure's list, and are given only where an element's atoms differ by 0.05 e or more.", "A Bader charge is not an oxidation state: in a salt it's usually smaller, and in an alloy it also counts how the atoms share the space.", "Our own script averages the atoms' charges, and gives any maximum of the density on a bond between two like atoms of a non-metal or metalloid to those atoms.", "Electrons between the atoms, as in an electride, count as an atom's unless the density has a maximum there.", "The remaining notes are on the crystal's structure and ground state.", "r²SCAN puts the magnetic metals Cr, Fe and Co too low in energy beside many of their compounds, so one that has been made can seem unstable, most of all where that element is among its competing phases.", "r²SCAN can give a metal moments that are too large, or that the real one lacks, and can choose the wrong order."], "caution": "The crystal's structure or ground state is in some doubt; see the notes after the results.", "values": {"mean_charges_e": {"Fe": 0.13, "Co": -0.17}, "charges_of_unlike_sites_e": {"Fe1": 0.13, "Fe2": 0.18, "Fe3": 0.02, "Fe4": 0.18, "Co1": -0.16, "Co2": -0.14, "Co3": -0.22}, "mean_basin_volumes_Å3": {"Fe": 11.1, "Co": 11.7}}, "structure": {"cell": {"a": 4.007, "c": 17.184}, "sites": [["Fe", "3a", 0, 0, 0], ["Fe", "3a", 0, 0, 0.1435], ["Fe", "3a", 0, 0, 0.2867], ["Fe", "3a", 0, 0, 0.5714], ["Co", "3a", 0, 0, 0.4287], ["Co", "3a", 0, 0, 0.7142], ["Co", "3a", 0, 0, 0.8567]], "relaxed_in": "r²SCAN", "starting_structure": "a calculated one from the Alexandria database"}, "ground_state": {"method": "r²SCAN", "program": "our DFT code", "energy_above_hull_meV_per_atom": 66, "magnetic_order": "ferromagnetic"}, "notes_on_the_results": {"notes": ["The remaining notes are on the crystal's structure and ground state.", "Another structure of this formula, one from Alexandria in space group I4/mmm, lies 59 meV per atom below the crystal."]}, "run_times": {"this_property": ["Our DFT code, r²SCAN single point with Bader charges (7 atoms, 1,323 k-points, spin-polarised): 4.0 min on 4 vCPUs (Intel Xeon)."]}}